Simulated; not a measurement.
{"formula": "IrV2Te6", "space_group": "C2/m", "property": "electric field gradients and quadrupole couplings", "method": {"name": "r²SCAN", "program": "dft", "known_error": "These runs use the DFT code's usual PAW data, as the ground state did."}, "notes": ["The gradients are for atoms at rest. Vzz is the tensor's principal value of largest size. A coupling is the size of eQVzz/h, for the isotope's tabulated quadrupole moment Q (Stone, IAEA, INDC(NDS)-0833, 2021). A site's number counts its element's sites in the structure's order.", "Spin–orbit coupling is left out, which can move the gradients at and beside Ir and Te. In our tests it moved some heavy elements' by next to nothing, and Bi's in Bi₂Se₃ by over half.", "The gradients are those of the magnetic state, whose order, uneven filling of the orbitals or slight distortion can give a site a gradient or an asymmetry that the structure's symmetry forbids. Where it makes a site's atoms differ, the largest is given. An NQR line leaves out the hyperfine field of that order, which would split it.", "The remaining notes are on the crystal's structure and ground state.", "r²SCAN can give a metal moments that are too large, or that the real one lacks, and can choose the wrong order."], "caution": "Some of these results are doubtful; see the notes after them.", "structure": {"cell": {"a": 19.726, "b": 4.029, "c": 5.644, "beta": 90.32}, "sites": [["Ir", "2a", 0, 0, 0], ["V", "4i", 0.3304, 0, 0.4902], ["Te", "4i", 0.1168, 0, 0.7666], ["Te", "4i", 0.2143, 0, 0.2287], ["Te", "4i", 0.4545, 0, 0.7229]], "relaxed_in": "r²SCAN", "starting_structure": "a calculated one from the Open Quantum Materials Database"}, "values": {"sites": {"Ir": {"Vzz_1e21_V_per_m2": 10.9, "asymmetry": 0.22, "Vzz_axis": "at 65° to its shortest bond (to Te)", "isotope": "191Ir", "quadrupole_coupling_size_MHz": 214, "highest_NQR_line_MHz": 108}, "V": {"Vzz_1e21_V_per_m2": 4.24, "asymmetry": 0.05, "isotope": "51V", "quadrupole_coupling_size_MHz": 5.33, "highest_NQR_line_MHz": 1.14}, "Te1": {"Vzz_1e21_V_per_m2": -27.4, "asymmetry": 0.08}, "Te2": {"Vzz_1e21_V_per_m2": 12.2, "asymmetry": 0.34}, "Te3": {"Vzz_1e21_V_per_m2": 30.0, "asymmetry": 0.45}}}, "ground_state": {"method": "r²SCAN", "program": "dft", "energy_above_hull_meV_per_atom": 98, "magnetic_order": "antiferromagnetic"}, "notes_on_the_results": {"notes": ["By Löwdin's projections in the DFT code, Ir's d orbitals hold 8.10 electrons, and dxy + dx²−y² − (dxz + dyz)/2 − dz² is +0.07, with z along the axis of Vzz. These counts move charge from anions to cations, so they compare only between sites with like neighbours, and to about 0.03 electron. A positive imbalance makes Vzz more positive, but uneven p orbitals, which aren't counted, often outweigh it.", "The gradient at Ir is less sure than the known error says.", "At V, Te1, Te2 and Te3, a coarser mesh of k-points may change the gradient by up to a quarter, or by 0.04 × 10²¹ V/m² where it is small."]}, "run_times": {"this_property": ["r²SCAN single point with electric field gradients (18 atoms, 432 k-points, spin-polarised): 5.3 min on 16 vCPUs (Intel Xeon).", "r²SCAN single point with electric field gradients on a coarser k-mesh as a check (18 atoms, 196 k-points, spin-polarised): 93 s on 16 vCPUs (Intel Xeon).", "r²SCAN single point (18 atoms, 200 k-points, spin-polarised): 75 s on 16 vCPUs (AMD EPYC).", "Together these used 2.2 vCPU-hours."]}}